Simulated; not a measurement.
{"formula": "AcCoF6", "space_group": "C2/m", "property": "relaxed structure and formation energy", "method": {"name": "r²SCAN+U (U = 2.3 eV on Co)", "program": "our DFT code", "known_error": "On oxides and halides with a U in our tests, it missed measured formation enthalpies by 0.03 eV per atom and volumes by 1% on average."}, "notes": ["DFT took every step of the relaxation. No distortion of lower symmetry was looked for, except any that an order of spins or orbitals brings, so the crystal may be unstable against one.", "The values with spin–orbit coupling rest on a further run, with no atom moved and the spins started along c. All the others leave it out.", "The hull is built from a list of measured and predicted phases of these elements, in the same method. Most of those were relaxed by a learned potential and then loosely by DFT, which in a few left the potential's cell as it was.", "The energies of the metals with a U, and of O₂, F₂ and Cl₂, each have a shift that is fitted to measured formation enthalpies.", "In our tests on fluorides of Cr and Co, the method favoured the metal's higher valence by about 0.2 eV per metal atom, which bears on the energy above the hull.", "A label such as F1 counts that element's sites, in the structure's order.", "The formation energy is relative to Co's fitted energy, fcc Ac and F₂'s fitted energy.", "Our list of phases has no other structure of this formula, so none was compared.", "Actinium has no stable isotope, so this crystal is radioactive.", "Its gap is called direct or indirect in the zone of the magnetic cell, which is 4 times as large as the crystal's primitive cell and folds its bands.", "In our tests on five chlorides and bromides, the gap in r²SCAN with a U was up to 1.5 eV too narrow. We have tested no fluoride, whose gap may be several eV too narrow.", "r²SCAN+U can choose the wrong magnetic order, or give one to a crystal that really has none."], "caution": "Some of these results are doubtful; see the notes after them.", "structure": {"cell": {"a": 6.096, "b": 7.077, "c": 4.898, "beta": 102}, "sites": [["Co", "2a", 0, 0, 0], ["Ac", "2d", 0, 0.5, 0.5], ["F", "4i", 0.2876, 0, 0.9324], ["F", "8j", 0.1121, 0.1815, 0.2914]], "relaxed_in": "r²SCAN+U (U = 2.3 eV on Co)", "before_relaxation": {"source": "a calculated one from the Alexandria database", "space_group": "C2/m", "cell": {"a": 6.139, "b": 7.146, "c": 4.936, "beta": 102.15}, "sites": [["Co", "2a", 0, 0, 0], ["Ac", "2d", 0, 0.5, 0.5], ["F", "4i", 0.2868, 0, 0.9289], ["F", "8j", 0.1133, 0.1808, 0.2919]]}}, "values": {"formation_energy_eV_per_atom": -3.347, "energy_above_hull_meV_per_atom": 15, "band_gap_eV": 2.63, "gap_is_direct": false, "least_direct_gap_eV": 2.66, "density_g_per_cm3": 6.43, "volume_Å3_per_atom": 12.92, "magnetic_order": "antiferromagnetic", "kind_of_order_is_decided_in_this_method": true, "net_moment_μB_per_formula_unit": 0.0, "formation_energy_with_spin_orbit_eV_per_atom": -3.343, "band_gap_with_spin_orbit_eV": 2.62, "dimensions_of_bonding": 3, "is_polar": false, "nearest_neighbours_Å": {"Co–F": 1.85, "Ac–F": 2.62}, "neighbours": {"Co": "6 F (2 at 1.85 and 4 at 1.94 Å) [CoF₆ octahedron, angles 83 to 97°]", "Ac": "12 F (4 at 2.62, 6 at 2.70 and 2 at 2.81 Å)", "F1": "1 Co at 1.85 Å and 2 Ac at 2.70 and 2.81 Å", "F2": "1 Co at 1.94 Å and 2 Ac at 2.62 and 2.70 Å"}, "shortest_distances_of_other_pairs_Å": {"Co–Ac": 3.49}, "lowest_mixture_of_other_formulas": [{"formula": "AcF3", "space_group": "P6_3cm", "share_of_atoms": 0.5, "formation_energy_eV_per_atom": -4.593, "structure_is_by_analogy": true}, {"formula": "CoF3", "space_group": "C2/c", "share_of_atoms": 0.5, "formation_energy_eV_per_atom": -2.131}], "energy_above_that_mixture_meV_per_atom": 15}, "repeats": [{"of": "relaxation and ground state", "report": ["VASP relaxed AcCoF₆ again in r²SCAN+U, from our DFT code's structure and magnetic order, with VASP's own PAW files. Our DFT code's values are in brackets.", "It has space group C2/m, with a = 6.087 Å (6.096 Å), b = 7.084 Å (7.077 Å), c = 4.893 Å (4.898 Å), β = 101.95° (102.00°), and no atom shifted by more than 0.007 Å within the cell.", "Formation energy: −3.373 eV per atom (−3.347).", "Volume: 12.90 Å³ per atom (12.92).", "Gap: 2.65 eV (2.63).", "Largest site moment: 3.16 μB (3.12).", "VASP's U acts within its atomic spheres, on other orbitals than our DFT code's, so the codes differ more than they would without a U. VASP's fitted energies for Co and F were matched to our DFT code's results, so the formation energies agree partly by construction.", "The repeat ended in the magnetic order that it was started in.", "VASP can't search for the lowest filling of the d orbitals, so it was started from the one that our DFT code found, and kept that. Started from free atoms instead, it finds the same filling."], "run_times": {"this_calculation": ["The learned potential PET-OMat, finite-difference Hessian to precondition DFT's relaxation (32 atoms): 16 s on 4 vCPUs (AMD EPYC)."]}}], "notes_on_the_results": {"notes": ["Through its 6 F, Co shares faces with 2 Ac, and corners with 6 Ac. Through its 12 F, Ac shares faces with 2 Co, edges with 6 Ac, and corners with 6 Co.", "Started from a learned potential's guess instead, DFT relaxes the crystal into another form, which isn't clearly lower.", "The relaxed crystal is itself among the listed phases, one from Alexandria.", "Occupations of the d shells' natural orbitals, out of 1 for each spin, with U = 2.3 eV on Co: Co, majority 1.00 × 3, 0.99 × 2 and minority 1.00, 0.31, 0.20, 0.11 × 2.", "The electrons with a U may settle in several states, and this is the lowest that a search found in this cell."]}, "run_times": {"relaxation_and_ground_state": ["The learned potential PET-OMat, first guess at the structure, which DFT may not use (8 atoms): 14 s on 4 vCPUs (AMD EPYC).", "Our DFT code, r²SCAN+U single point, 35 runs: from 7 s (8 atoms, 100 k-points, light settings) to 3.3 min (8 atoms, 324 k-points, spin-polarised, light settings) on 4 vCPUs (Intel Xeon), summing to 31 min.", "Our DFT code, r²SCAN+U single point, 13 runs (spin-polarised): from 8 s (16 atoms, 48 k-points, light settings) to 84 s (32 atoms, 108 k-points) on 16 vCPUs (Intel Xeon), summing to 9.0 min.", "Our DFT code, r²SCAN+U search for the lowest filling of the orbitals, 5 runs (spin-polarised, light settings): from 11 s (16 atoms, 12 k-points) to 1.9 min (8 atoms, 24 k-points) on 4 vCPUs (Intel Xeon), summing to 5.1 min.", "Our DFT code, r²SCAN+U relaxation, 7 runs (8 atoms): from 55 s (96 k-points, 9 steps) to 4.3 min (100 k-points, spin-polarised, 11 steps) on 4 vCPUs (Intel Xeon), summing to 13 min.", "Our DFT code, r²SCAN+U relaxation, 5 runs: from 21 s (8 atoms, 384 k-points, 2 steps) to 2.0 min (8 atoms, 96 k-points, spin-polarised, 11 steps) on 16 vCPUs (Intel Xeon), summing to 6.0 min.", "Our DFT code, r²SCAN+U single point with band energies, 3 runs (32 atoms, spin-polarised): from 34 s (18 k-points, bands at 12 k-points) to 2.6 min (108 k-points, bands at 73 k-points) on 16 vCPUs (Intel Xeon), summing to 4.9 min.", "Our DFT code, r²SCAN+U+SOC single point with band energies (32 atoms, 18 k-points, bands at 12 k-points): 8.3 min on 16 vCPUs (Intel Xeon).", "Together these used 11 vCPU-hours."]}}